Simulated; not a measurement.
{"formula": "Zn2Mo3O8", "space_group": "P6_3mc", "property": "relaxed structure and ground state", "method": {"name": "rev-vdW-DF2", "program": "VASP 6.6.1", "in_general": "The crystal is relaxed with density functional theory in VASP, a plane-wave PAW code, using rev-vdW-DF2, a nonlocal van der Waals functional, with spin. DFT starts from a learned potential's guess (PET-MAD or PET-OMat) where that lies near the starting structure, and from the starting structure too where the guess goes far. A few collinear magnetic orders are tried wherever a moment survives, and the relaxation keeps the starting symmetry unless such an order lowers it. All this is at 0 K, for perfectly ordered crystals, without zero-point energy, spin–orbit coupling or a Hubbard U. VASP gives the energies, forces and stresses, and our own optimiser moves the atoms and the cell, with the stress corrected for the finite cutoff."}, "values": {"volume_Å3_per_atom": 11.1, "density_g_per_cm3": 6.29, "formation_energy_eV_per_atom": -1.949, "band_gap_eV": 1.66, "least_direct_gap_eV": 1.68, "magnetic_order": "none"}, "structure": {"cell": {"a": 5.784, "c": 9.961}, "sites": [["Zn", "2b", "1/3", "2/3", 0], ["Zn", "2b", "1/3", "2/3", 0.4322], ["Mo", "6c", 0.1457, 0.8543, 0.6989], ["O", "2a", 0, 0, 0.0571], ["O", "2b", "1/3", "2/3", 0.8042], ["O", "6c", 0.1659, 0.8341, 0.3164], ["O", "6c", 0.4883, 0.5117, 0.5845]], "relaxed_in": "rev-vdW-DF2", "starting_structure": "a measured one from the Crystallography Open Database", "before_relaxation": {"space_group": "P6_3mc", "cell": {"a": 5.784, "c": 9.9}, "sites": [["Zn", "2b", "1/3", "2/3", 0], ["Zn", "2b", "1/3", "2/3", 0.4353], ["Mo", "6c", 0.146, 0.854, 0.6986], ["O", "2a", 0, 0, 0.0567], ["O", "2b", "1/3", "2/3", 0.8034], ["O", "6c", 0.1672, 0.8328, 0.3152], ["O", "6c", 0.4884, 0.5116, 0.5823]]}}, "measured": ["Measured at an unlisted temperature: a = 5.784 Å and c = 9.900 Å (Abe et al., Journal of Solid State Chemistry, 2009; COD 1563740). The relaxed volume is 0.6% larger. In the measured cell, the relaxed fractional coordinates put every atom within 0.04 Å of its measured place."], "notes_on_the_results": {"notes": ["Relaxed Zn₂Mo₃O₈: space group P6_3mc, 26 atoms in the primitive cell, 11.10 Å³ per atom, 6.29 g/cm³", "Neighbours: Zn1 has 4 O (1 at 1.95 and 3 at 1.98 Å) [ZnO₄ tetrahedron, angles 103 to 115°]. Zn2 has 6 O (3 at 2.04 and 3 at 2.17 Å) [ZnO₆ octahedron, angles 77 to 96°]. Mo has 6 O at 1.96 to 2.15 Å and 2 Mo at 2.53 Å [MoO₆ octahedron, angles 79 to 101°]. O1 has 3 Mo at 2.03 Å. O2 has 1 Zn at 1.95 Å and 3 Mo at 2.15 Å. O3 has 2 Mo at 1.96 Å and 1 Zn at 2.04 Å. O4 has 2 Zn at 1.98 and 2.17 Å and 2 Mo at 2.08 Å. The shortest Zn–Mo distance is 3.25 Å and Zn–Zn 3.41 Å.", "Formation energy: −1.949 eV per atom, from hcp Zn (space group P6_3/mmc), bcc Mo (space group Im-3m) and O₂ molecules.", "Magnetism: no moments survive from a start with parallel spins.", "Band gap (rev-vdW-DF2): 1.66 eV, indirect, from a point near k = (0.29, 0.24, 0) to M. At their nearest, the two edges' k-points lie 0.28 Å⁻¹ apart. The least direct gap is 1.68 eV, at a point near k = (0.43, 0, 0). Here k is in the reciprocal axes of the conventional cell."]}, "run_times": {"this_calculation": ["The learned potential PET-MAD, first guess at the structure, which DFT may not use (26 atoms): 13 s on 4 vCPUs (AMD EPYC).", "VASP, rev-vdW-DF2 single point, 2 runs (26 atoms): 92 s (75 k-points) and 2.1 min (32 k-points, spin-polarised, light settings) on 32 vCPUs.", "The learned potential PET-OMat, finite-difference Hessian to precondition DFT's relaxation (26 atoms): 12 s on 4 vCPUs (AMD EPYC).", "VASP, rev-vdW-DF2 relaxation (26 atoms, 32 k-points, 4 steps): 4.1 min on 32 vCPUs (AMD EPYC).", "VASP, rev-vdW-DF2 single point with band energies (26 atoms, 48 k-points, bands at 88 k-points): 6.2 min on 32 vCPUs (Intel Xeon).", "Together these used 7.5 vCPU-hours."]}}